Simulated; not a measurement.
{"series": "A free film of rutile (P4₂/mnm) TiO2 with (001) faces, 10 layers of cations thick, in a 2×2 cell, at its crystal's own lattice, with both faces ended alike", "what_changes": "the ending", "about": "These values are gathered from the members' own records, and the series may have further members that aren't given here. A pair of members is compared in the methods that have both. The methods disagree on it if two put it in opposite orders, each by more than any stated margin, and it's otherwise too close to tell if one is within that margin. Signs are counted likewise. A percentage is null where the mean size is within the margin. Agreement between methods doesn't show that they're right.", "quantities": [{"quantity": "the mean surface energy of its two faces, against free H2O at 0 K, in J/m²", "methods_and_checks": ["Single points, in VASP unless another code is named, on r²SCAN+rVV10 structures that the learned potential PET-MAD searched, at 0 K with static nuclei. One-shot HSE06 is HSE06's energy and levels on r²SCAN+rVV10's orbitals, without self-consistency. r²SCAN+rVV10's adsorption energies of water, with no vibrations, against 10 heats measured on oxides' powders: 39% off on average (our mark is 25%), and 10 are too large in size; the changes between them are 59% off (mark 50%), and 26 of 33 go the right way. This missed our marks. r²SCAN+rVV10's adsorption energies of water and ammonia, with no vibrations, against 6 from thermal desorption off single faces of TiO2 and MgO: 24% off on average (our mark is 25%), and 5 are too large in size; the changes between them are 40% off (mark 50%), and 6 of 6 go the right way. This met our marks. r²SCAN+rVV10's surface energies with water, against 7 measured on powders: 62% off on average (our mark is 25%), and 0 are too large in size; the changes between them are 92% off (mark 50%), and 13 of 17 go the right way. This missed our marks. A search with twice the effort, from another seed, found a lower form, by over 0.02 J/m², in 3 of 34 films with an ending or moved ions that keep their phase. The largest gain was 0.09 J/m², or 8% of their mean surface energy. The records give the forms so found, but a film with no such start may have missed as much."], "members": [{"member": "12 × (H2O taken up) on each face", "note": "Some of its molecules are on no cation, and its levels depend on how those are turned, so they aren't compared.", "r²SCAN+rVV10": -0.85, "r²SCAN": -0.762, "PBEsol": -0.93, "LDA": -1.581}, {"member": "2 × (H2O taken up) on each face", "r²SCAN+rVV10": 1.126, "r²SCAN": 0.927, "PBEsol": 0.832, "LDA": 0.997, "one-shot HSE06": 0.808}, {"member": "4 × (H2O taken up) on each face", "r²SCAN+rVV10": 0.469, "r²SCAN": 0.348, "PBEsol": 0.286, "LDA": 0.233, "one-shot HSE06": 0.326}, {"member": "8 × (H2O taken up) on each face", "r²SCAN+rVV10": -0.311, "r²SCAN": -0.299, "PBEsol": -0.371, "LDA": -0.768, "one-shot HSE06": -0.141}], "agreement": {"margin": 0.02, "all methods": {"on_each_member's_sign": {"agree": 4, "disagree": 0}, "on_each_pair's_order": {"agree": 6, "disagree": 0}}, "r²SCAN against r²SCAN+rVV10": {"on_each_member's_sign": {"agree": 4, "disagree": 0}, "on_each_pair's_order": {"agree": 6, "disagree": 0}, "mean_difference": -0.055, "mean_absolute_difference_as_percent_of_the_mean_size": 15.2, "mean_absolute_difference_in_changes_between_members_as_percent_of_their_mean_size": 14.8}, "PBEsol against r²SCAN+rVV10": {"on_each_member's_sign": {"agree": 4, "disagree": 0}, "on_each_pair's_order": {"agree": 6, "disagree": 0}, "mean_difference": -0.154, "mean_absolute_difference_as_percent_of_the_mean_size": 22.4, "mean_absolute_difference_in_changes_between_members_as_percent_of_their_mean_size": 12.0}, "LDA against r²SCAN+rVV10": {"on_each_member's_sign": {"agree": 4, "disagree": 0}, "on_each_pair's_order": {"agree": 6, "disagree": 0}, "mean_difference": -0.388, "mean_absolute_difference_as_percent_of_the_mean_size": 56.3, "mean_absolute_difference_in_changes_between_members_as_percent_of_their_mean_size": 30.2}, "one-shot HSE06 against r²SCAN+rVV10": {"on_each_member's_sign": {"agree": 3, "disagree": 0}, "on_each_pair's_order": {"agree": 3, "disagree": 0}, "mean_difference": -0.097, "mean_absolute_difference_as_percent_of_the_mean_size": 33.1, "mean_absolute_difference_in_changes_between_members_as_percent_of_their_mean_size": 34.0}}}, {"quantity": "the film's energy over the compound's usual crystal, against free H2O at 0 K, in meV per cation", "methods_and_checks": ["Single points, in VASP unless another code is named, on r²SCAN+rVV10 structures that the learned potential PET-MAD searched, at 0 K with static nuclei. One-shot HSE06 is HSE06's energy and levels on r²SCAN+rVV10's orbitals, without self-consistency. r²SCAN+rVV10's adsorption energies of water, with no vibrations, against 10 heats measured on oxides' powders: 39% off on average (our mark is 25%), and 10 are too large in size; the changes between them are 59% off (mark 50%), and 26 of 33 go the right way. This missed our marks. r²SCAN+rVV10's adsorption energies of water and ammonia, with no vibrations, against 6 from thermal desorption off single faces of TiO2 and MgO: 24% off on average (our mark is 25%), and 5 are too large in size; the changes between them are 40% off (mark 50%), and 6 of 6 go the right way. This met our marks. r²SCAN+rVV10's surface energies with water, against 7 measured on powders: 62% off on average (our mark is 25%), and 0 are too large in size; the changes between them are 92% off (mark 50%), and 13 of 17 go the right way. This missed our marks. A search with twice the effort, from another seed, found a lower form, by over 0.02 J/m², in 3 of 34 films with an ending or moved ions that keep their phase. The largest gain was 0.09 J/m², or 8% of their mean surface energy. The records give the forms so found, but a film with no such start may have missed as much."], "members": [{"member": "12 × (H2O taken up) on each face", "note": "Some of its molecules are on no cation, and its levels depend on how those are turned, so they aren't compared.", "r²SCAN+rVV10": -223.0, "r²SCAN": -199.8, "PBEsol": -243.9, "LDA": -414.6}, {"member": "2 × (H2O taken up) on each face", "r²SCAN+rVV10": 295.3, "r²SCAN": 243.2, "PBEsol": 218.3, "LDA": 261.5, "one-shot HSE06": 212.0}, {"member": "4 × (H2O taken up) on each face", "r²SCAN+rVV10": 123.1, "r²SCAN": 91.3, "PBEsol": 74.9, "LDA": 61.2, "one-shot HSE06": 85.6}, {"member": "8 × (H2O taken up) on each face", "r²SCAN+rVV10": -81.5, "r²SCAN": -78.4, "PBEsol": -97.4, "LDA": -201.6, "one-shot HSE06": -37.1}], "agreement": {"margin": 3.0, "all methods": {"on_each_member's_sign": {"agree": 4, "disagree": 0}, "on_each_pair's_order": {"agree": 6, "disagree": 0}}, "r²SCAN against r²SCAN+rVV10": {"on_each_member's_sign": {"agree": 4, "disagree": 0}, "on_each_pair's_order": {"agree": 6, "disagree": 0}, "mean_difference": -14.4, "mean_absolute_difference_as_percent_of_the_mean_size": 15.2, "mean_absolute_difference_in_changes_between_members_as_percent_of_their_mean_size": 14.8}, "PBEsol against r²SCAN+rVV10": {"on_each_member's_sign": {"agree": 4, "disagree": 0}, "on_each_pair's_order": {"agree": 6, "disagree": 0}, "mean_difference": -40.5, "mean_absolute_difference_as_percent_of_the_mean_size": 22.4, "mean_absolute_difference_in_changes_between_members_as_percent_of_their_mean_size": 12.0}, "LDA against r²SCAN+rVV10": {"on_each_member's_sign": {"agree": 4, "disagree": 0}, "on_each_pair's_order": {"agree": 6, "disagree": 0}, "mean_difference": -102.0, "mean_absolute_difference_as_percent_of_the_mean_size": 56.4, "mean_absolute_difference_in_changes_between_members_as_percent_of_their_mean_size": 30.2}, "one-shot HSE06 against r²SCAN+rVV10": {"on_each_member's_sign": {"agree": 3, "disagree": 0}, "on_each_pair's_order": {"agree": 3, "disagree": 0}, "mean_difference": -25.5, "mean_absolute_difference_as_percent_of_the_mean_size": 33.0, "mean_absolute_difference_in_changes_between_members_as_percent_of_their_mean_size": 33.9}}}, {"quantity": "the film's gap, in eV", "methods_and_checks": [{"for": ["12 × (H2O taken up) on each face", "2 × (H2O taken up) on each face", "4 × (H2O taken up) on each face", "8 × (H2O taken up) on each face", "4 × (HF taken up) on each face", "8 × (HF taken up) on each face", "4 × (HCl taken up) on each face", "2 × (NH3 taken up) on each face", "4 × (NH3 taken up) on each face", "4 × (O replaced by NH) on each face"], "about": "Single points, in VASP unless another code is named, on r²SCAN+rVV10 structures that the learned potential PET-MAD searched, at 0 K with static nuclei. One-shot HSE06 is HSE06's energy and levels on r²SCAN+rVV10's orbitals, without self-consistency. The crystals' ionisation energies in HSE06, one-shot or self-consistent, against 9 from photoemission on oxides and GaN: 7% off on average (our mark is 10%), and 3 are too large in size; the changes between them are 71% off (mark 50%), and 24 of 27 go the right way. This missed our marks. A search with twice the effort, from another seed, found a lower form, by over 0.02 J/m², in 3 of 34 films with an ending or moved ions that keep their phase. The largest gain was 0.09 J/m², or 8% of their mean surface energy. The records give the forms so found, but a film with no such start may have missed as much. With hydrogen on the faces, the levels depend on which of several nearly tied arrangements is lowest. In 33 of our first 94 watered films with several forms, those within 0.1 eV of each other differed by over 0.5 eV in the vacuum's step, and by up to 1.9 eV, or 30% of an ionisation energy. One-shot gaps are wider than self-consistent ones by 10% in TiO2, 32% in CeO2, and within 5% of them in our other compounds that had both."}, {"for": ["2 × (O replaced by 2 F) on each face", "4 × (O replaced by 2 F) on each face", "2 × (O replaced by 2 Cl) on each face", "2 × (3 O replaced by 2 N) on each face", "3 × (O added as a peroxide) on each face"], "about": "Single points, in VASP unless another code is named, on r²SCAN+rVV10 structures that the learned potential PET-MAD searched, at 0 K with static nuclei. One-shot HSE06 is HSE06's energy and levels on r²SCAN+rVV10's orbitals, without self-consistency. The crystals' ionisation energies in HSE06, one-shot or self-consistent, against 9 from photoemission on oxides and GaN: 7% off on average (our mark is 10%), and 3 are too large in size; the changes between them are 71% off (mark 50%), and 24 of 27 go the right way. This missed our marks. A search with twice the effort, from another seed, found a lower form, by over 0.02 J/m², in 3 of 34 films with an ending or moved ions that keep their phase. The largest gain was 0.09 J/m², or 8% of their mean surface energy. The records give the forms so found, but a film with no such start may have missed as much. One-shot gaps are wider than self-consistent ones by 10% in TiO2, 32% in CeO2, and within 5% of them in our other compounds that had both."}], "members": [{"member": "12 × (H2O taken up) on each face", "note": "Some of its molecules are on no cation, and its levels depend on how those are turned, so they aren't compared."}, {"member": "2 × (H2O taken up) on each face", "r²SCAN+rVV10": 2.54, "one-shot HSE06": 4.15}, {"member": "4 × (H2O taken up) on each face", "r²SCAN+rVV10": 2.52, "one-shot HSE06": 4.11}, {"member": "8 × (H2O taken up) on each face", "r²SCAN+rVV10": 2.42, "one-shot HSE06": 4.02}, {"member": "4 × (HF taken up) on each face", "r²SCAN+rVV10": 2.55, "one-shot HSE06": 4.13}, {"member": "8 × (HF taken up) on each face", "r²SCAN+rVV10": 2.44, "one-shot HSE06": 4.03}, {"member": "4 × (HCl taken up) on each face", "r²SCAN+rVV10": 2.39, "one-shot HSE06": 3.9}, {"member": "2 × (NH3 taken up) on each face", "r²SCAN+rVV10": 2.43, "one-shot HSE06": 4.03}, {"member": "4 × (NH3 taken up) on each face", "r²SCAN+rVV10": 2.59, "one-shot HSE06": 4.15}, {"member": "2 × (O replaced by 2 F) on each face", "r²SCAN+rVV10": 2.61, "one-shot HSE06": 4.19}, {"member": "4 × (O replaced by 2 F) on each face", "r²SCAN+rVV10": 2.5, "one-shot HSE06": 4.09}, {"member": "2 × (O replaced by 2 Cl) on each face", "r²SCAN+rVV10": 2.37, "one-shot HSE06": 3.93}, {"member": "4 × (O replaced by NH) on each face", "r²SCAN+rVV10": 2.31, "one-shot HSE06": 3.61}, {"member": "2 × (3 O replaced by 2 N) on each face", "r²SCAN+rVV10": 2.44, "one-shot HSE06": 3.91}, {"member": "3 × (O added as a peroxide) on each face", "note": "A triplet of the film was tried, and didn't converge.", "r²SCAN+rVV10": 2.15, "one-shot HSE06": 3.84}], "agreement": {"margin": 0.05, "one-shot HSE06 against r²SCAN+rVV10": {"on_each_member's_sign": {"agree": 14, "disagree": 0}, "on_each_pair's_order": {"agree": 66, "disagree": 1, "too_close_to_tell": 24}, "mean_difference": 1.56, "mean_absolute_difference_as_percent_of_the_mean_size": 63.7, "mean_absolute_difference_in_changes_between_members_as_percent_of_their_mean_size": 63.4}}}, {"quantity": "the crystal's ionisation energy through the film's faces, as their mean, in eV", "methods_and_checks": [{"for": ["12 × (H2O taken up) on each face", "2 × (H2O taken up) on each face", "4 × (H2O taken up) on each face", "8 × (H2O taken up) on each face", "4 × (HF taken up) on each face", "8 × (HF taken up) on each face", "4 × (HCl taken up) on each face", "2 × (NH3 taken up) on each face", "4 × (NH3 taken up) on each face", "4 × (O replaced by NH) on each face"], "about": "Single points, in VASP unless another code is named, on r²SCAN+rVV10 structures that the learned potential PET-MAD searched, at 0 K with static nuclei. One-shot HSE06 is HSE06's energy and levels on r²SCAN+rVV10's orbitals, without self-consistency. The crystals' ionisation energies in HSE06, one-shot or self-consistent, against 9 from photoemission on oxides and GaN: 7% off on average (our mark is 10%), and 3 are too large in size; the changes between them are 71% off (mark 50%), and 24 of 27 go the right way. This missed our marks. A search with twice the effort, from another seed, found a lower form, by over 0.02 J/m², in 3 of 34 films with an ending or moved ions that keep their phase. The largest gain was 0.09 J/m², or 8% of their mean surface energy. The records give the forms so found, but a film with no such start may have missed as much. With hydrogen on the faces, the levels depend on which of several nearly tied arrangements is lowest. In 33 of our first 94 watered films with several forms, those within 0.1 eV of each other differed by over 0.5 eV in the vacuum's step, and by up to 1.9 eV, or 30% of an ionisation energy. One-shot gaps are wider than self-consistent ones by 10% in TiO2, 32% in CeO2, and within 5% of them in our other compounds that had both."}, {"for": ["2 × (O replaced by 2 F) on each face", "4 × (O replaced by 2 F) on each face", "2 × (O replaced by 2 Cl) on each face", "2 × (3 O replaced by 2 N) on each face", "3 × (O added as a peroxide) on each face"], "about": "Single points, in VASP unless another code is named, on r²SCAN+rVV10 structures that the learned potential PET-MAD searched, at 0 K with static nuclei. One-shot HSE06 is HSE06's energy and levels on r²SCAN+rVV10's orbitals, without self-consistency. The crystals' ionisation energies in HSE06, one-shot or self-consistent, against 9 from photoemission on oxides and GaN: 7% off on average (our mark is 10%), and 3 are too large in size; the changes between them are 71% off (mark 50%), and 24 of 27 go the right way. This missed our marks. A search with twice the effort, from another seed, found a lower form, by over 0.02 J/m², in 3 of 34 films with an ending or moved ions that keep their phase. The largest gain was 0.09 J/m², or 8% of their mean surface energy. The records give the forms so found, but a film with no such start may have missed as much. One-shot gaps are wider than self-consistent ones by 10% in TiO2, 32% in CeO2, and within 5% of them in our other compounds that had both."}], "members": [{"member": "12 × (H2O taken up) on each face", "note": "Some of its molecules are on no cation, and its levels depend on how those are turned, so they aren't compared."}, {"member": "2 × (H2O taken up) on each face", "r²SCAN+rVV10": 7.06, "one-shot HSE06": 7.74}, {"member": "4 × (H2O taken up) on each face", "r²SCAN+rVV10": 6.59, "one-shot HSE06": 7.27}, {"member": "8 × (H2O taken up) on each face", "r²SCAN+rVV10": 6.09, "one-shot HSE06": 6.77}, {"member": "4 × (HF taken up) on each face", "r²SCAN+rVV10": 7.52, "one-shot HSE06": 8.2}, {"member": "8 × (HF taken up) on each face", "r²SCAN+rVV10": 7.58, "one-shot HSE06": 8.27}, {"member": "4 × (HCl taken up) on each face", "r²SCAN+rVV10": 8.01, "one-shot HSE06": 8.69}, {"member": "2 × (NH3 taken up) on each face", "r²SCAN+rVV10": 5.36, "one-shot HSE06": 6.04}, {"member": "4 × (NH3 taken up) on each face", "r²SCAN+rVV10": 3.41, "one-shot HSE06": 4.09}, {"member": "2 × (O replaced by 2 F) on each face", "r²SCAN+rVV10": 7.59, "one-shot HSE06": 8.27}, {"member": "4 × (O replaced by 2 F) on each face", "r²SCAN+rVV10": 8.63, "one-shot HSE06": 9.32}, {"member": "2 × (O replaced by 2 Cl) on each face", "r²SCAN+rVV10": 8.06, "one-shot HSE06": 8.74}, {"member": "4 × (O replaced by NH) on each face", "r²SCAN+rVV10": 5.63, "one-shot HSE06": 6.32}, {"member": "2 × (3 O replaced by 2 N) on each face", "r²SCAN+rVV10": 6.02, "one-shot HSE06": 6.7}, {"member": "3 × (O added as a peroxide) on each face", "note": "A triplet of the film was tried, and didn't converge.", "r²SCAN+rVV10": 7.06, "one-shot HSE06": 7.74}], "agreement": {"margin": 0.05, "one-shot HSE06 against r²SCAN+rVV10": {"on_each_member's_sign": {"agree": 14, "disagree": 0}, "on_each_pair's_order": {"agree": 88, "disagree": 0, "too_close_to_tell": 3}, "mean_difference": 0.682, "mean_absolute_difference_as_percent_of_the_mean_size": 10.1, "mean_absolute_difference_in_changes_between_members_as_percent_of_their_mean_size": 0.2}}}, {"quantity": "the energy of the change from the bare film, against free H2O at 0 K, in eV for each (H2O taken up)", "methods_and_checks": ["Single points, in VASP unless another code is named, on r²SCAN+rVV10 structures that the learned potential PET-MAD searched, at 0 K with static nuclei. One-shot HSE06 is HSE06's energy and levels on r²SCAN+rVV10's orbitals, without self-consistency. r²SCAN+rVV10's adsorption energies of water, with no vibrations, against 10 heats measured on oxides' powders: 39% off on average (our mark is 25%), and 10 are too large in size; the changes between them are 59% off (mark 50%), and 26 of 33 go the right way. This missed our marks. r²SCAN+rVV10's adsorption energies of water and ammonia, with no vibrations, against 6 from thermal desorption off single faces of TiO2 and MgO: 24% off on average (our mark is 25%), and 5 are too large in size; the changes between them are 40% off (mark 50%), and 6 of 6 go the right way. This met our marks. r²SCAN+rVV10's surface energies with water, against 7 measured on powders: 62% off on average (our mark is 25%), and 0 are too large in size; the changes between them are 92% off (mark 50%), and 13 of 17 go the right way. This missed our marks. A search with twice the effort, from another seed, found a lower form, by over 0.02 J/m², in 3 of 34 films with an ending or moved ions that keep their phase. The largest gain was 0.09 J/m², or 8% of their mean surface energy. The records give the forms so found, but a film with no such start may have missed as much."], "members": [{"member": "12 × (H2O taken up) on each face", "note": "Some of its molecules are on no cation, and its levels depend on how those are turned, so they aren't compared.", "r²SCAN+rVV10": -1.101, "r²SCAN": -0.96, "PBEsol": -0.98, "LDA": -1.385}, {"member": "2 × (H2O taken up) on each face", "r²SCAN+rVV10": -1.426, "r²SCAN": -1.331, "PBEsol": -1.259, "LDA": -1.551, "one-shot HSE06": -1.33}, {"member": "4 × (H2O taken up) on each face", "r²SCAN+rVV10": -1.574, "r²SCAN": -1.425, "PBEsol": -1.347, "LDA": -1.777, "one-shot HSE06": -1.297}, {"member": "8 × (H2O taken up) on each face", "r²SCAN+rVV10": -1.298, "r²SCAN": -1.137, "PBEsol": -1.104, "LDA": -1.545, "one-shot HSE06": -0.955}], "agreement": {"margin": 0.03, "all methods": {"on_each_member's_sign": {"agree": 4, "disagree": 0}, "on_each_pair's_order": {"agree": 4, "disagree": 1, "too_close_to_tell": 1}}, "r²SCAN against r²SCAN+rVV10": {"on_each_member's_sign": {"agree": 4, "disagree": 0}, "on_each_pair's_order": {"agree": 6, "disagree": 0}, "mean_difference": 0.137, "mean_absolute_difference_as_percent_of_the_mean_size": 10.1, "mean_absolute_difference_in_changes_between_members_as_percent_of_their_mean_size": 13.3}, "PBEsol against r²SCAN+rVV10": {"on_each_member's_sign": {"agree": 4, "disagree": 0}, "on_each_pair's_order": {"agree": 6, "disagree": 0}, "mean_difference": 0.177, "mean_absolute_difference_as_percent_of_the_mean_size": 13.1, "mean_absolute_difference_in_changes_between_members_as_percent_of_their_mean_size": 22.3}, "LDA against r²SCAN+rVV10": {"on_each_member's_sign": {"agree": 4, "disagree": 0}, "on_each_pair's_order": {"agree": 5, "disagree": 0, "too_close_to_tell": 1}, "mean_difference": -0.215, "mean_absolute_difference_as_percent_of_the_mean_size": 15.9, "mean_absolute_difference_in_changes_between_members_as_percent_of_their_mean_size": 33.7}, "one-shot HSE06 against r²SCAN+rVV10": {"on_each_member's_sign": {"agree": 3, "disagree": 0}, "on_each_pair's_order": {"agree": 2, "disagree": 1}, "mean_difference": 0.239, "mean_absolute_difference_as_percent_of_the_mean_size": 16.7, "mean_absolute_difference_in_changes_between_members_as_percent_of_their_mean_size": 89.5}}}, {"quantity": "the mean surface stress, in N/m", "methods_and_checks": ["Single points, in VASP unless another code is named, on r²SCAN+rVV10 structures that the learned potential PET-MAD searched, at 0 K with static nuclei. One-shot HSE06 is HSE06's energy and levels on r²SCAN+rVV10's orbitals, without self-consistency. It hasn't been checked against measurements. A search with twice the effort, from another seed, found a lower form, by over 0.02 J/m², in 3 of 34 films with an ending or moved ions that keep their phase. The largest gain was 0.09 J/m², or 8% of their mean surface energy. The records give the forms so found, but a film with no such start may have missed as much."], "members": [{"member": "12 × (H2O taken up) on each face", "note": "Some of its molecules are on no cation, and its levels depend on how those are turned, so they aren't compared.", "r²SCAN+rVV10": -1.28}, {"member": "2 × (H2O taken up) on each face", "r²SCAN+rVV10": -0.09}, {"member": "4 × (H2O taken up) on each face", "r²SCAN+rVV10": -0.84}, {"member": "8 × (H2O taken up) on each face", "r²SCAN+rVV10": -1.38}, {"member": "4 × (HF taken up) on each face", "r²SCAN+rVV10": -1.06}, {"member": "8 × (HF taken up) on each face", "r²SCAN+rVV10": -0.89}, {"member": "4 × (HCl taken up) on each face", "r²SCAN+rVV10": -1.59}, {"member": "2 × (NH3 taken up) on each face", "r²SCAN+rVV10": 0.3}, {"member": "4 × (NH3 taken up) on each face", "r²SCAN+rVV10": -0.06}, {"member": "2 × (O replaced by 2 F) on each face", "r²SCAN+rVV10": -0.55}, {"member": "4 × (O replaced by 2 F) on each face", "r²SCAN+rVV10": -1.22}, {"member": "2 × (O replaced by 2 Cl) on each face", "r²SCAN+rVV10": -1.0}, {"member": "4 × (O replaced by NH) on each face", "r²SCAN+rVV10": 1.22}, {"member": "2 × (3 O replaced by 2 N) on each face", "r²SCAN+rVV10": 1.87}, {"member": "3 × (O added as a peroxide) on each face", "note": "A triplet of the film was tried, and didn't converge.", "r²SCAN+rVV10": 0.06}]}, {"quantity": "the mean surface energy of its two faces, against free HF at 0 K, in J/m²", "methods_and_checks": ["Single points, in VASP unless another code is named, on r²SCAN+rVV10 structures that the learned potential PET-MAD searched, at 0 K with static nuclei. One-shot HSE06 is HSE06's energy and levels on r²SCAN+rVV10's orbitals, without self-consistency. It hasn't been checked against measurements. A search with twice the effort, from another seed, found a lower form, by over 0.02 J/m², in 3 of 34 films with an ending or moved ions that keep their phase. The largest gain was 0.09 J/m², or 8% of their mean surface energy. The records give the forms so found, but a film with no such start may have missed as much."], "members": [{"member": "4 × (HF taken up) on each face", "r²SCAN+rVV10": 0.113, "r²SCAN": -0.035, "PBEsol": -0.046, "LDA": -0.046, "one-shot HSE06": -0.059}, {"member": "8 × (HF taken up) on each face", "r²SCAN+rVV10": -1.048, "r²SCAN": -1.099, "PBEsol": -1.017, "LDA": -1.304, "one-shot HSE06": -0.949}], "agreement": {"margin": 0.02, "all methods": {"on_each_member's_sign": {"agree": 1, "disagree": 1}, "on_each_pair's_order": {"agree": 1, "disagree": 0}}, "r²SCAN against r²SCAN+rVV10": {"on_each_member's_sign": {"agree": 1, "disagree": 1}, "on_each_pair's_order": {"agree": 1, "disagree": 0}, "mean_difference": -0.0995, "mean_absolute_difference_as_percent_of_the_mean_size": 17.1, "mean_absolute_difference_in_changes_between_members_as_percent_of_their_mean_size": 8.4}, "PBEsol against r²SCAN+rVV10": {"on_each_member's_sign": {"agree": 1, "disagree": 1}, "on_each_pair's_order": {"agree": 1, "disagree": 0}, "mean_difference": -0.064, "mean_absolute_difference_as_percent_of_the_mean_size": 16.4, "mean_absolute_difference_in_changes_between_members_as_percent_of_their_mean_size": 16.4}, "LDA against r²SCAN+rVV10": {"on_each_member's_sign": {"agree": 1, "disagree": 1}, "on_each_pair's_order": {"agree": 1, "disagree": 0}, "mean_difference": -0.208, "mean_absolute_difference_as_percent_of_the_mean_size": 35.7, "mean_absolute_difference_in_changes_between_members_as_percent_of_their_mean_size": 8.4}, "one-shot HSE06 against r²SCAN+rVV10": {"on_each_member's_sign": {"agree": 1, "disagree": 1}, "on_each_pair's_order": {"agree": 1, "disagree": 0}, "mean_difference": -0.0365, "mean_absolute_difference_as_percent_of_the_mean_size": 23.3, "mean_absolute_difference_in_changes_between_members_as_percent_of_their_mean_size": 23.3}}}, {"quantity": "the film's energy over the compound's usual crystal, against free HF at 0 K, in meV per cation", "methods_and_checks": ["Single points, in VASP unless another code is named, on r²SCAN+rVV10 structures that the learned potential PET-MAD searched, at 0 K with static nuclei. One-shot HSE06 is HSE06's energy and levels on r²SCAN+rVV10's orbitals, without self-consistency. It hasn't been checked against measurements. A search with twice the effort, from another seed, found a lower form, by over 0.02 J/m², in 3 of 34 films with an ending or moved ions that keep their phase. The largest gain was 0.09 J/m², or 8% of their mean surface energy. The records give the forms so found, but a film with no such start may have missed as much."], "members": [{"member": "4 × (HF taken up) on each face", "r²SCAN+rVV10": 29.8, "r²SCAN": -9.1, "PBEsol": -12.1, "LDA": -11.9, "one-shot HSE06": -15.5}, {"member": "8 × (HF taken up) on each face", "r²SCAN+rVV10": -274.9, "r²SCAN": -288.3, "PBEsol": -266.9, "LDA": -342.0, "one-shot HSE06": -248.9}], "agreement": {"margin": 3.0, "all methods": {"on_each_member's_sign": {"agree": 1, "disagree": 1}, "on_each_pair's_order": {"agree": 1, "disagree": 0}}, "r²SCAN against r²SCAN+rVV10": {"on_each_member's_sign": {"agree": 1, "disagree": 1}, "on_each_pair's_order": {"agree": 1, "disagree": 0}, "mean_difference": -26.2, "mean_absolute_difference_as_percent_of_the_mean_size": 17.2, "mean_absolute_difference_in_changes_between_members_as_percent_of_their_mean_size": 8.4}, "PBEsol against r²SCAN+rVV10": {"on_each_member's_sign": {"agree": 1, "disagree": 1}, "on_each_pair's_order": {"agree": 1, "disagree": 0}, "mean_difference": -16.9, "mean_absolute_difference_as_percent_of_the_mean_size": 16.4, "mean_absolute_difference_in_changes_between_members_as_percent_of_their_mean_size": 16.4}, "LDA against r²SCAN+rVV10": {"on_each_member's_sign": {"agree": 1, "disagree": 1}, "on_each_pair's_order": {"agree": 1, "disagree": 0}, "mean_difference": -54.4, "mean_absolute_difference_as_percent_of_the_mean_size": 35.7, "mean_absolute_difference_in_changes_between_members_as_percent_of_their_mean_size": 8.3}, "one-shot HSE06 against r²SCAN+rVV10": {"on_each_member's_sign": {"agree": 1, "disagree": 1}, "on_each_pair's_order": {"agree": 1, "disagree": 0}, "mean_difference": -9.65, "mean_absolute_difference_as_percent_of_the_mean_size": 23.4, "mean_absolute_difference_in_changes_between_members_as_percent_of_their_mean_size": 23.4}}}, {"quantity": "the energy of the change from the bare film, against free HF at 0 K, in eV for each (HF taken up)", "methods_and_checks": ["Single points, in VASP unless another code is named, on r²SCAN+rVV10 structures that the learned potential PET-MAD searched, at 0 K with static nuclei. One-shot HSE06 is HSE06's energy and levels on r²SCAN+rVV10's orbitals, without self-consistency. It hasn't been checked against measurements. A search with twice the effort, from another seed, found a lower form, by over 0.02 J/m², in 3 of 34 films with an ending or moved ions that keep their phase. The largest gain was 0.09 J/m², or 8% of their mean surface energy. The records give the forms so found, but a film with no such start may have missed as much."], "members": [{"member": "4 × (HF taken up) on each face", "r²SCAN+rVV10": -2.041, "r²SCAN": -1.927, "PBEsol": -1.782, "LDA": -2.143, "one-shot HSE06": -1.803}, {"member": "8 × (HF taken up) on each face", "r²SCAN+rVV10": -1.782, "r²SCAN": -1.662, "PBEsol": -1.528, "LDA": -1.896, "one-shot HSE06": -1.485}], "agreement": {"margin": 0.03, "all methods": {"on_each_member's_sign": {"agree": 2, "disagree": 0}, "on_each_pair's_order": {"agree": 1, "disagree": 0}}, "r²SCAN against r²SCAN+rVV10": {"on_each_member's_sign": {"agree": 2, "disagree": 0}, "on_each_pair's_order": {"agree": 1, "disagree": 0}, "mean_difference": 0.117, "mean_absolute_difference_as_percent_of_the_mean_size": 6.1, "mean_absolute_difference_in_changes_between_members_as_percent_of_their_mean_size": 2.3}, "PBEsol against r²SCAN+rVV10": {"on_each_member's_sign": {"agree": 2, "disagree": 0}, "on_each_pair's_order": {"agree": 1, "disagree": 0}, "mean_difference": 0.256, "mean_absolute_difference_as_percent_of_the_mean_size": 13.4, "mean_absolute_difference_in_changes_between_members_as_percent_of_their_mean_size": 1.9}, "LDA against r²SCAN+rVV10": {"on_each_member's_sign": {"agree": 2, "disagree": 0}, "on_each_pair's_order": {"agree": 1, "disagree": 0}, "mean_difference": -0.108, "mean_absolute_difference_as_percent_of_the_mean_size": 5.7, "mean_absolute_difference_in_changes_between_members_as_percent_of_their_mean_size": 4.6}, "one-shot HSE06 against r²SCAN+rVV10": {"on_each_member's_sign": {"agree": 2, "disagree": 0}, "on_each_pair's_order": {"agree": 1, "disagree": 0}, "mean_difference": 0.267, "mean_absolute_difference_as_percent_of_the_mean_size": 14.0, "mean_absolute_difference_in_changes_between_members_as_percent_of_their_mean_size": 22.8}}}, {"quantity": "the mean surface energy of its two faces, against free NH3 at 0 K, in J/m²", "methods_and_checks": ["Single points, in VASP unless another code is named, on r²SCAN+rVV10 structures that the learned potential PET-MAD searched, at 0 K with static nuclei. One-shot HSE06 is HSE06's energy and levels on r²SCAN+rVV10's orbitals, without self-consistency. r²SCAN+rVV10's adsorption energies of water, with no vibrations, against 10 heats measured on oxides' powders: 39% off on average (our mark is 25%), and 10 are too large in size; the changes between them are 59% off (mark 50%), and 26 of 33 go the right way. This missed our marks. r²SCAN+rVV10's adsorption energies of water and ammonia, with no vibrations, against 6 from thermal desorption off single faces of TiO2 and MgO: 24% off on average (our mark is 25%), and 5 are too large in size; the changes between them are 40% off (mark 50%), and 6 of 6 go the right way. This met our marks. r²SCAN+rVV10's surface energies with water, against 7 measured on powders: 62% off on average (our mark is 25%), and 0 are too large in size; the changes between them are 92% off (mark 50%), and 13 of 17 go the right way. This missed our marks. A search with twice the effort, from another seed, found a lower form, by over 0.02 J/m², in 3 of 34 films with an ending or moved ions that keep their phase. The largest gain was 0.09 J/m², or 8% of their mean surface energy. The records give the forms so found, but a film with no such start may have missed as much."], "members": [{"member": "2 × (NH3 taken up) on each face", "r²SCAN+rVV10": 1.168, "r²SCAN": 0.983, "PBEsol": 0.86, "LDA": 1.012, "one-shot HSE06": 0.882}, {"member": "4 × (NH3 taken up) on each face", "r²SCAN+rVV10": 0.658, "r²SCAN": 0.544, "PBEsol": 0.421, "LDA": 0.413, "one-shot HSE06": 0.52}], "agreement": {"margin": 0.02, "all methods": {"on_each_member's_sign": {"agree": 2, "disagree": 0}, "on_each_pair's_order": {"agree": 1, "disagree": 0}}, "r²SCAN against r²SCAN+rVV10": {"on_each_member's_sign": {"agree": 2, "disagree": 0}, "on_each_pair's_order": {"agree": 1, "disagree": 0}, "mean_difference": -0.149, "mean_absolute_difference_as_percent_of_the_mean_size": 16.4, "mean_absolute_difference_in_changes_between_members_as_percent_of_their_mean_size": 13.9}, "PBEsol against r²SCAN+rVV10": {"on_each_member's_sign": {"agree": 2, "disagree": 0}, "on_each_pair's_order": {"agree": 1, "disagree": 0}, "mean_difference": -0.272, "mean_absolute_difference_as_percent_of_the_mean_size": 29.8, "mean_absolute_difference_in_changes_between_members_as_percent_of_their_mean_size": 13.9}, "LDA against r²SCAN+rVV10": {"on_each_member's_sign": {"agree": 2, "disagree": 0}, "on_each_pair's_order": {"agree": 1, "disagree": 0}, "mean_difference": -0.2, "mean_absolute_difference_as_percent_of_the_mean_size": 22.0, "mean_absolute_difference_in_changes_between_members_as_percent_of_their_mean_size": 17.5}, "one-shot HSE06 against r²SCAN+rVV10": {"on_each_member's_sign": {"agree": 2, "disagree": 0}, "on_each_pair's_order": {"agree": 1, "disagree": 0}, "mean_difference": -0.212, "mean_absolute_difference_as_percent_of_the_mean_size": 23.2, "mean_absolute_difference_in_changes_between_members_as_percent_of_their_mean_size": 29.0}}}, {"quantity": "the film's energy over the compound's usual crystal, against free NH3 at 0 K, in meV per cation", "methods_and_checks": ["Single points, in VASP unless another code is named, on r²SCAN+rVV10 structures that the learned potential PET-MAD searched, at 0 K with static nuclei. One-shot HSE06 is HSE06's energy and levels on r²SCAN+rVV10's orbitals, without self-consistency. r²SCAN+rVV10's adsorption energies of water, with no vibrations, against 10 heats measured on oxides' powders: 39% off on average (our mark is 25%), and 10 are too large in size; the changes between them are 59% off (mark 50%), and 26 of 33 go the right way. This missed our marks. r²SCAN+rVV10's adsorption energies of water and ammonia, with no vibrations, against 6 from thermal desorption off single faces of TiO2 and MgO: 24% off on average (our mark is 25%), and 5 are too large in size; the changes between them are 40% off (mark 50%), and 6 of 6 go the right way. This met our marks. r²SCAN+rVV10's surface energies with water, against 7 measured on powders: 62% off on average (our mark is 25%), and 0 are too large in size; the changes between them are 92% off (mark 50%), and 13 of 17 go the right way. This missed our marks. A search with twice the effort, from another seed, found a lower form, by over 0.02 J/m², in 3 of 34 films with an ending or moved ions that keep their phase. The largest gain was 0.09 J/m², or 8% of their mean surface energy. The records give the forms so found, but a film with no such start may have missed as much."], "members": [{"member": "2 × (NH3 taken up) on each face", "r²SCAN+rVV10": 306.5, "r²SCAN": 257.8, "PBEsol": 225.5, "LDA": 265.5, "one-shot HSE06": 231.4}, {"member": "4 × (NH3 taken up) on each face", "r²SCAN+rVV10": 172.5, "r²SCAN": 142.6, "PBEsol": 110.5, "LDA": 108.4, "one-shot HSE06": 136.5}], "agreement": {"margin": 3.0, "all methods": {"on_each_member's_sign": {"agree": 2, "disagree": 0}, "on_each_pair's_order": {"agree": 1, "disagree": 0}}, "r²SCAN against r²SCAN+rVV10": {"on_each_member's_sign": {"agree": 2, "disagree": 0}, "on_each_pair's_order": {"agree": 1, "disagree": 0}, "mean_difference": -39.3, "mean_absolute_difference_as_percent_of_the_mean_size": 16.4, "mean_absolute_difference_in_changes_between_members_as_percent_of_their_mean_size": 14.0}, "PBEsol against r²SCAN+rVV10": {"on_each_member's_sign": {"agree": 2, "disagree": 0}, "on_each_pair's_order": {"agree": 1, "disagree": 0}, "mean_difference": -71.5, "mean_absolute_difference_as_percent_of_the_mean_size": 29.9, "mean_absolute_difference_in_changes_between_members_as_percent_of_their_mean_size": 14.2}, "LDA against r²SCAN+rVV10": {"on_each_member's_sign": {"agree": 2, "disagree": 0}, "on_each_pair's_order": {"agree": 1, "disagree": 0}, "mean_difference": -52.5, "mean_absolute_difference_as_percent_of_the_mean_size": 21.9, "mean_absolute_difference_in_changes_between_members_as_percent_of_their_mean_size": 17.2}, "one-shot HSE06 against r²SCAN+rVV10": {"on_each_member's_sign": {"agree": 2, "disagree": 0}, "on_each_pair's_order": {"agree": 1, "disagree": 0}, "mean_difference": -55.5, "mean_absolute_difference_as_percent_of_the_mean_size": 23.2, "mean_absolute_difference_in_changes_between_members_as_percent_of_their_mean_size": 29.2}}}, {"quantity": "the energy of the change from the bare film, against free NH3 at 0 K, in eV for each (NH3 taken up)", "methods_and_checks": ["Single points, in VASP unless another code is named, on r²SCAN+rVV10 structures that the learned potential PET-MAD searched, at 0 K with static nuclei. One-shot HSE06 is HSE06's energy and levels on r²SCAN+rVV10's orbitals, without self-consistency. r²SCAN+rVV10's adsorption energies of water, with no vibrations, against 10 heats measured on oxides' powders: 39% off on average (our mark is 25%), and 10 are too large in size; the changes between them are 59% off (mark 50%), and 26 of 33 go the right way. This missed our marks. r²SCAN+rVV10's adsorption energies of water and ammonia, with no vibrations, against 6 from thermal desorption off single faces of TiO2 and MgO: 24% off on average (our mark is 25%), and 5 are too large in size; the changes between them are 40% off (mark 50%), and 6 of 6 go the right way. This met our marks. r²SCAN+rVV10's surface energies with water, against 7 measured on powders: 62% off on average (our mark is 25%), and 0 are too large in size; the changes between them are 92% off (mark 50%), and 13 of 17 go the right way. This missed our marks. A search with twice the effort, from another seed, found a lower form, by over 0.02 J/m², in 3 of 34 films with an ending or moved ions that keep their phase. The largest gain was 0.09 J/m², or 8% of their mean surface energy. The records give the forms so found, but a film with no such start may have missed as much."], "members": [{"member": "2 × (NH3 taken up) on each face", "r²SCAN+rVV10": -1.314, "r²SCAN": -1.185, "PBEsol": -1.187, "LDA": -1.511, "one-shot HSE06": -1.136}, {"member": "4 × (NH3 taken up) on each face", "r²SCAN+rVV10": -1.327, "r²SCAN": -1.169, "PBEsol": -1.169, "LDA": -1.541, "one-shot HSE06": -1.042}], "agreement": {"margin": 0.03, "all methods": {"on_each_member's_sign": {"agree": 2, "disagree": 0}, "on_each_pair's_order": {"agree": 0, "disagree": 0, "too_close_to_tell": 1}}, "r²SCAN against r²SCAN+rVV10": {"on_each_member's_sign": {"agree": 2, "disagree": 0}, "on_each_pair's_order": {"agree": 0, "disagree": 0, "too_close_to_tell": 1}, "mean_difference": 0.143, "mean_absolute_difference_as_percent_of_the_mean_size": 10.9, "mean_absolute_difference_in_changes_between_members_as_percent_of_their_mean_size": null}, "PBEsol against r²SCAN+rVV10": {"on_each_member's_sign": {"agree": 2, "disagree": 0}, "on_each_pair's_order": {"agree": 0, "disagree": 0, "too_close_to_tell": 1}, "mean_difference": 0.142, "mean_absolute_difference_as_percent_of_the_mean_size": 10.8, "mean_absolute_difference_in_changes_between_members_as_percent_of_their_mean_size": null}, "LDA against r²SCAN+rVV10": {"on_each_member's_sign": {"agree": 2, "disagree": 0}, "on_each_pair's_order": {"agree": 0, "disagree": 0, "too_close_to_tell": 1}, "mean_difference": -0.205, "mean_absolute_difference_as_percent_of_the_mean_size": 15.6, "mean_absolute_difference_in_changes_between_members_as_percent_of_their_mean_size": null}, "one-shot HSE06 against r²SCAN+rVV10": {"on_each_member's_sign": {"agree": 2, "disagree": 0}, "on_each_pair's_order": {"agree": 0, "disagree": 0, "too_close_to_tell": 1}, "mean_difference": 0.232, "mean_absolute_difference_as_percent_of_the_mean_size": 17.5, "mean_absolute_difference_in_changes_between_members_as_percent_of_their_mean_size": null}}}, {"quantity": "the mean surface energy of its two faces, against free HF and H2O at 0 K, in J/m²", "methods_and_checks": ["Single points, in VASP unless another code is named, on r²SCAN+rVV10 structures that the learned potential PET-MAD searched, at 0 K with static nuclei. One-shot HSE06 is HSE06's energy and levels on r²SCAN+rVV10's orbitals, without self-consistency. It hasn't been checked against measurements. A search with twice the effort, from another seed, found a lower form, by over 0.02 J/m², in 3 of 34 films with an ending or moved ions that keep their phase. The largest gain was 0.09 J/m², or 8% of their mean surface energy. The records give the forms so found, but a film with no such start may have missed as much."], "members": [{"member": "2 × (O replaced by 2 F) on each face", "r²SCAN+rVV10": 0.778, "r²SCAN": 0.565, "PBEsol": 0.524, "LDA": 0.698, "one-shot HSE06": 0.475}, {"member": "4 × (O replaced by 2 F) on each face", "r²SCAN+rVV10": -0.027, "r²SCAN": -0.211, "PBEsol": -0.17, "LDA": -0.099, "one-shot HSE06": -0.241}], "agreement": {"margin": 0.02, "all methods": {"on_each_member's_sign": {"agree": 2, "disagree": 0}, "on_each_pair's_order": {"agree": 1, "disagree": 0}}, "r²SCAN against r²SCAN+rVV10": {"on_each_member's_sign": {"agree": 2, "disagree": 0}, "on_each_pair's_order": {"agree": 1, "disagree": 0}, "mean_difference": -0.199, "mean_absolute_difference_as_percent_of_the_mean_size": 49.3, "mean_absolute_difference_in_changes_between_members_as_percent_of_their_mean_size": 3.6}, "PBEsol against r²SCAN+rVV10": {"on_each_member's_sign": {"agree": 2, "disagree": 0}, "on_each_pair's_order": {"agree": 1, "disagree": 0}, "mean_difference": -0.199, "mean_absolute_difference_as_percent_of_the_mean_size": 49.3, "mean_absolute_difference_in_changes_between_members_as_percent_of_their_mean_size": 13.8}, "LDA against r²SCAN+rVV10": {"on_each_member's_sign": {"agree": 2, "disagree": 0}, "on_each_pair's_order": {"agree": 1, "disagree": 0}, "mean_difference": -0.076, "mean_absolute_difference_as_percent_of_the_mean_size": 18.9, "mean_absolute_difference_in_changes_between_members_as_percent_of_their_mean_size": 1.0}, "one-shot HSE06 against r²SCAN+rVV10": {"on_each_member's_sign": {"agree": 2, "disagree": 0}, "on_each_pair's_order": {"agree": 1, "disagree": 0}, "mean_difference": -0.259, "mean_absolute_difference_as_percent_of_the_mean_size": 64.2, "mean_absolute_difference_in_changes_between_members_as_percent_of_their_mean_size": 11.1}}}, {"quantity": "the film's energy over the compound's usual crystal, against free HF and H2O at 0 K, in meV per cation", "methods_and_checks": ["Single points, in VASP unless another code is named, on r²SCAN+rVV10 structures that the learned potential PET-MAD searched, at 0 K with static nuclei. One-shot HSE06 is HSE06's energy and levels on r²SCAN+rVV10's orbitals, without self-consistency. It hasn't been checked against measurements. A search with twice the effort, from another seed, found a lower form, by over 0.02 J/m², in 3 of 34 films with an ending or moved ions that keep their phase. The largest gain was 0.09 J/m², or 8% of their mean surface energy. The records give the forms so found, but a film with no such start may have missed as much."], "members": [{"member": "2 × (O replaced by 2 F) on each face", "r²SCAN+rVV10": 204.1, "r²SCAN": 148.3, "PBEsol": 137.5, "LDA": 183.1, "one-shot HSE06": 124.5}, {"member": "4 × (O replaced by 2 F) on each face", "r²SCAN+rVV10": -7.1, "r²SCAN": -55.5, "PBEsol": -44.6, "LDA": -26.0, "one-shot HSE06": -63.2}], "agreement": {"margin": 3.0, "all methods": {"on_each_member's_sign": {"agree": 2, "disagree": 0}, "on_each_pair's_order": {"agree": 1, "disagree": 0}}, "r²SCAN against r²SCAN+rVV10": {"on_each_member's_sign": {"agree": 2, "disagree": 0}, "on_each_pair's_order": {"agree": 1, "disagree": 0}, "mean_difference": -52.1, "mean_absolute_difference_as_percent_of_the_mean_size": 49.3, "mean_absolute_difference_in_changes_between_members_as_percent_of_their_mean_size": 3.5}, "PBEsol against r²SCAN+rVV10": {"on_each_member's_sign": {"agree": 2, "disagree": 0}, "on_each_pair's_order": {"agree": 1, "disagree": 0}, "mean_difference": -52.0, "mean_absolute_difference_as_percent_of_the_mean_size": 49.3, "mean_absolute_difference_in_changes_between_members_as_percent_of_their_mean_size": 13.8}, "LDA against r²SCAN+rVV10": {"on_each_member's_sign": {"agree": 2, "disagree": 0}, "on_each_pair's_order": {"agree": 1, "disagree": 0}, "mean_difference": -19.9, "mean_absolute_difference_as_percent_of_the_mean_size": 18.9, "mean_absolute_difference_in_changes_between_members_as_percent_of_their_mean_size": 1.0}, "one-shot HSE06 against r²SCAN+rVV10": {"on_each_member's_sign": {"agree": 2, "disagree": 0}, "on_each_pair's_order": {"agree": 1, "disagree": 0}, "mean_difference": -67.8, "mean_absolute_difference_as_percent_of_the_mean_size": 64.3, "mean_absolute_difference_in_changes_between_members_as_percent_of_their_mean_size": 11.1}}}, {"quantity": "the energy of the change from the bare film, against free HF and H2O at 0 K, in eV for each (O replaced by 2 F)", "methods_and_checks": ["Single points, in VASP unless another code is named, on r²SCAN+rVV10 structures that the learned potential PET-MAD searched, at 0 K with static nuclei. One-shot HSE06 is HSE06's energy and levels on r²SCAN+rVV10's orbitals, without self-consistency. It hasn't been checked against measurements. A search with twice the effort, from another seed, found a lower form, by over 0.02 J/m², in 3 of 34 films with an ending or moved ions that keep their phase. The largest gain was 0.09 J/m², or 8% of their mean surface energy. The records give the forms so found, but a film with no such start may have missed as much."], "members": [{"member": "2 × (O replaced by 2 F) on each face", "r²SCAN+rVV10": -2.338, "r²SCAN": -2.28, "PBEsol": -2.067, "LDA": -2.335, "one-shot HSE06": -2.205}, {"member": "4 × (O replaced by 2 F) on each face", "r²SCAN+rVV10": -2.225, "r²SCAN": -2.159, "PBEsol": -1.944, "LDA": -2.213, "one-shot HSE06": -2.041}], "agreement": {"margin": 0.03, "all methods": {"on_each_member's_sign": {"agree": 2, "disagree": 0}, "on_each_pair's_order": {"agree": 1, "disagree": 0}}, "r²SCAN against r²SCAN+rVV10": {"on_each_member's_sign": {"agree": 2, "disagree": 0}, "on_each_pair's_order": {"agree": 1, "disagree": 0}, "mean_difference": 0.062, "mean_absolute_difference_as_percent_of_the_mean_size": 2.7, "mean_absolute_difference_in_changes_between_members_as_percent_of_their_mean_size": 7.1}, "PBEsol against r²SCAN+rVV10": {"on_each_member's_sign": {"agree": 2, "disagree": 0}, "on_each_pair's_order": {"agree": 1, "disagree": 0}, "mean_difference": 0.276, "mean_absolute_difference_as_percent_of_the_mean_size": 12.1, "mean_absolute_difference_in_changes_between_members_as_percent_of_their_mean_size": 8.8}, "LDA against r²SCAN+rVV10": {"on_each_member's_sign": {"agree": 2, "disagree": 0}, "on_each_pair's_order": {"agree": 1, "disagree": 0}, "mean_difference": 0.0075, "mean_absolute_difference_as_percent_of_the_mean_size": 0.3, "mean_absolute_difference_in_changes_between_members_as_percent_of_their_mean_size": 8.0}, "one-shot HSE06 against r²SCAN+rVV10": {"on_each_member's_sign": {"agree": 2, "disagree": 0}, "on_each_pair's_order": {"agree": 1, "disagree": 0}, "mean_difference": 0.159, "mean_absolute_difference_as_percent_of_the_mean_size": 6.9, "mean_absolute_difference_in_changes_between_members_as_percent_of_their_mean_size": 45.1}}}, {"quantity": "the mean surface energy of its two faces, against free NH3 and H2O at 0 K, in J/m²", "methods_and_checks": ["Single points, in VASP unless another code is named, on r²SCAN+rVV10 structures that the learned potential PET-MAD searched, at 0 K with static nuclei. One-shot HSE06 is HSE06's energy and levels on r²SCAN+rVV10's orbitals, without self-consistency. It hasn't been checked against measurements. A search with twice the effort, from another seed, found a lower form, by over 0.02 J/m², in 3 of 34 films with an ending or moved ions that keep their phase. The largest gain was 0.09 J/m², or 8% of their mean surface energy. The records give the forms so found, but a film with no such start may have missed as much."], "members": [{"member": "4 × (O replaced by NH) on each face", "r²SCAN+rVV10": 2.487, "r²SCAN": 2.261, "PBEsol": 2.026, "LDA": 2.318, "one-shot HSE06": 2.062}, {"member": "2 × (3 O replaced by 2 N) on each face", "r²SCAN+rVV10": 3.547, "r²SCAN": 3.271, "PBEsol": 2.951, "LDA": 3.365, "one-shot HSE06": 2.997}], "agreement": {"margin": 0.02, "all methods": {"on_each_member's_sign": {"agree": 2, "disagree": 0}, "on_each_pair's_order": {"agree": 1, "disagree": 0}}, "r²SCAN against r²SCAN+rVV10": {"on_each_member's_sign": {"agree": 2, "disagree": 0}, "on_each_pair's_order": {"agree": 1, "disagree": 0}, "mean_difference": -0.251, "mean_absolute_difference_as_percent_of_the_mean_size": 8.3, "mean_absolute_difference_in_changes_between_members_as_percent_of_their_mean_size": 4.7}, "PBEsol against r²SCAN+rVV10": {"on_each_member's_sign": {"agree": 2, "disagree": 0}, "on_each_pair's_order": {"agree": 1, "disagree": 0}, "mean_difference": -0.529, "mean_absolute_difference_as_percent_of_the_mean_size": 17.5, "mean_absolute_difference_in_changes_between_members_as_percent_of_their_mean_size": 12.7}, "LDA against r²SCAN+rVV10": {"on_each_member's_sign": {"agree": 2, "disagree": 0}, "on_each_pair's_order": {"agree": 1, "disagree": 0}, "mean_difference": -0.175, "mean_absolute_difference_as_percent_of_the_mean_size": 5.8, "mean_absolute_difference_in_changes_between_members_as_percent_of_their_mean_size": 1.2}, "one-shot HSE06 against r²SCAN+rVV10": {"on_each_member's_sign": {"agree": 2, "disagree": 0}, "on_each_pair's_order": {"agree": 1, "disagree": 0}, "mean_difference": -0.488, "mean_absolute_difference_as_percent_of_the_mean_size": 16.2, "mean_absolute_difference_in_changes_between_members_as_percent_of_their_mean_size": 11.8}}}, {"quantity": "the film's energy over the compound's usual crystal, against free NH3 and H2O at 0 K, in meV per cation", "methods_and_checks": ["Single points, in VASP unless another code is named, on r²SCAN+rVV10 structures that the learned potential PET-MAD searched, at 0 K with static nuclei. One-shot HSE06 is HSE06's energy and levels on r²SCAN+rVV10's orbitals, without self-consistency. It hasn't been checked against measurements. A search with twice the effort, from another seed, found a lower form, by over 0.02 J/m², in 3 of 34 films with an ending or moved ions that keep their phase. The largest gain was 0.09 J/m², or 8% of their mean surface energy. The records give the forms so found, but a film with no such start may have missed as much."], "members": [{"member": "4 × (O replaced by NH) on each face", "r²SCAN+rVV10": 652.3, "r²SCAN": 593.1, "PBEsol": 531.5, "LDA": 608.1, "one-shot HSE06": 541.0}, {"member": "2 × (3 O replaced by 2 N) on each face", "r²SCAN+rVV10": 930.3, "r²SCAN": 858.0, "PBEsol": 773.9, "LDA": 882.5, "one-shot HSE06": 786.2}], "agreement": {"margin": 3.0, "all methods": {"on_each_member's_sign": {"agree": 2, "disagree": 0}, "on_each_pair's_order": {"agree": 1, "disagree": 0}}, "r²SCAN against r²SCAN+rVV10": {"on_each_member's_sign": {"agree": 2, "disagree": 0}, "on_each_pair's_order": {"agree": 1, "disagree": 0}, "mean_difference": -65.7, "mean_absolute_difference_as_percent_of_the_mean_size": 8.3, "mean_absolute_difference_in_changes_between_members_as_percent_of_their_mean_size": 4.7}, "PBEsol against r²SCAN+rVV10": {"on_each_member's_sign": {"agree": 2, "disagree": 0}, "on_each_pair's_order": {"agree": 1, "disagree": 0}, "mean_difference": -139.0, "mean_absolute_difference_as_percent_of_the_mean_size": 17.5, "mean_absolute_difference_in_changes_between_members_as_percent_of_their_mean_size": 12.8}, "LDA against r²SCAN+rVV10": {"on_each_member's_sign": {"agree": 2, "disagree": 0}, "on_each_pair's_order": {"agree": 1, "disagree": 0}, "mean_difference": -46.0, "mean_absolute_difference_as_percent_of_the_mean_size": 5.8, "mean_absolute_difference_in_changes_between_members_as_percent_of_their_mean_size": 1.3}, "one-shot HSE06 against r²SCAN+rVV10": {"on_each_member's_sign": {"agree": 2, "disagree": 0}, "on_each_pair's_order": {"agree": 1, "disagree": 0}, "mean_difference": -128.0, "mean_absolute_difference_as_percent_of_the_mean_size": 16.1, "mean_absolute_difference_in_changes_between_members_as_percent_of_their_mean_size": 11.8}}}]}